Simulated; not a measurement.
{"formula": "MgIn2(BO3)2", "space_group": "P-1", "property": "relaxed structure and formation energy", "method": {"name": "r²SCAN", "program": "dft", "known_error": "On oxides and halides in our tests, it missed measured formation enthalpies by 0.07 eV per atom and volumes by 1% on average. Its competing phases and elements may have used any of our builds. Put on one zero, their energies agreed within 0.13 meV per atom in nine of ten, but about one magnetic run in fifty ended in another state."}, "notes": ["A learned potential took the relaxation's first steps, and DFT finished it. No distortion of lower symmetry was looked for, except any that an order of spins or orbitals brings, so the crystal may be unstable against one.", "The hull is built from a list of measured and predicted phases of these elements, in the same method. Most of those were relaxed by a learned potential and then loosely by DFT, which in a few left the potential's cell as it was.", "A label such as O1 counts that element's sites, in the structure's order.", "Our list of phases has no other structure of this formula, so none was compared.", "The gap in r²SCAN is typically 20 to 30% too narrow, by our tests."], "values": {"formation_energy_eV_per_atom": -2.244, "energy_above_hull_meV_per_atom": 104, "cohesive_energy_eV_per_atom": 5.51, "band_gap_eV": 2.77, "gap_is_direct": false, "least_direct_gap_eV": 3.36, "density_g_per_cm3": 4.7, "volume_Å3_per_atom": 11.95, "magnetic_order": "none", "dimensions_of_bonding": 3, "is_polar": false, "nearest_neighbours_Å": {"B–O": 1.36, "Mg–O": 2.09, "In–O": 2.2}, "neighbours": {"Mg": "6 O (2 at 2.09, 2 at 2.14 and 2 at 2.15 Å) [MgO₆ octahedron, angles 82 to 98°]", "In": "4 O (1 at 2.20, 2 at 2.21 and 1 at 2.26 Å) and 1 In at 2.62 Å [InO₄, all to one side, with angles of 63 to 120°]", "B": "3 O (1 at 1.36, 1 at 1.39 and 1 at 1.41 Å)", "O1": "1 B at 1.39 Å, 1 Mg at 2.14 Å and 1 In at 2.21 Å", "O2": "1 B at 1.41 Å, 1 Mg at 2.09 Å and 2 In at 2.21 and 2.26 Å", "O3": "1 B at 1.36 Å, 1 Mg at 2.15 Å and 1 In at 2.20 Å"}, "shortest_distances_of_other_pairs_Å": {"Mg–In": 3.27}, "lowest_mixture_of_other_formulas": [{"formula": "InBO3", "space_group": "R-3c", "share_of_atoms": 0.606, "formation_energy_eV_per_atom": -2.287, "structure_is_from": "the Materials Project"}, {"formula": "Mg3(BO3)2", "space_group": "Pnnm", "share_of_atoms": 0.333, "formation_energy_eV_per_atom": -2.884, "structure_is_from": "the Materials Project"}, {"formula": "In", "share_of_atoms": 0.061}], "energy_above_that_mixture_meV_per_atom": 104}, "structure": {"cell": {"a": 5.047, "b": 5.239, "c": 6.018, "alpha": 65.94, "beta": 75.77, "gamma": 65.25}, "sites": [["Mg", "1a", 0, 0, 0], ["In", "2i", 0.2614, 0.6489, 0.6077], ["B", "2i", 0.2914, 0.2612, 0.216], ["O", "2i", 0.0895, 0.5386, 0.2183], ["O", "2i", 0.1544, 0.0554, 0.2628], ["O", "2i", 0.4127, 0.8261, 0.807]], "relaxed_in": "r²SCAN", "before_relaxation": {"source": "a calculated one from the Alexandria database", "space_group": "P-1", "cell": {"a": 5.094, "b": 5.298, "c": 6.156, "alpha": 66, "beta": 75.55, "gamma": 64.99}, "sites": [["Mg", "1a", 0, 0, 0], ["In", "2i", 0.2632, 0.6495, 0.6095], ["B", "2i", 0.2905, 0.2624, 0.215], ["O", "2i", 0.0879, 0.5392, 0.2169], ["O", "2i", 0.1562, 0.0549, 0.2616], ["O", "2i", 0.4134, 0.8242, 0.808]]}}, "notes_on_the_results": {"notes": ["Through its 6 O, Mg shares edges with 2 In, and corners with 4 In and 6 B. Through its 4 O, In shares edges with 1 Mg, 1 In and 1 B, and corners with 2 Mg and 2 B. Through its 3 O, B shares an edge with 1 In, and corners with 3 Mg and 2 In.", "The formation energy is relative to hcp Mg, tetragonal In, α-rhombohedral B and O₂ molecules.", "No moments survive from a start with parallel spins.", "The band gap is indirect, from the zone-boundary point k = (0.5, 0.5, 0.5) to the zone-boundary point k = (0, 0, 0.5). The least direct gap lies at the zone-boundary point k = (0, 0, 0.5). Here k is in the reciprocal axes of the conventional cell."]}, "run_times": {"relaxation_and_ground_state": ["The learned potential PET-MAD, first guess at the structure, which DFT may not use (11 atoms): 13 s on 4 vCPUs (AMD EPYC).", "r²SCAN single point (11 atoms, 80 k-points, spin-polarised): 12 s on 4 vCPUs (AMD EPYC).", "r²SCAN single point (11 atoms, 294 k-points): 8 s on 16 vCPUs (AMD EPYC).", "r²SCAN relaxation (11 atoms, 80 k-points, 7 steps): 8 s on 16 vCPUs (AMD EPYC).", "r²SCAN single point with band energies (11 atoms, 80 k-points, bands at 246 k-points): 10 s on 16 vCPUs (AMD EPYC).", "r²SCAN single point with band energies (11 atoms, 80 k-points, bands at 53 k-points): 11 s on 4 vCPUs (AMD EPYC).", "Together these used 9.3 vCPU-minutes."]}}